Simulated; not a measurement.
{"step": "cyclo[C(CHC)CHCHCHCH]* → CHCHCHC(CH)CHC*", "face": "Rh(111)", "about": "Part of a network of reactions for the thermal atomic layer deposition of Rh on itself. The slab was cut from the crystal at rev-vdW-DF2's lattice (a = 3.811 Å), and is 6.6 Å thick, with its lowest 50% of atoms held. In rev-vdW-DF2's tests of this slab with Cl, CO and an adatom, a finer k-mesh than the energies' moved an energy of adsorption by up to 0.01 eV (0.6%), a wider cell (where the site was the same) by 0.04 eV (2.1%), and more held layers by 0.06 eV (3.0%), where the percentages are of those energies' mean size. The clean slab has no moment in rev-vdW-DF2, but r²SCAN+rVV10 has a magnetic state that is 3 meV an atom lower, which isn't used.", "method": "Plane-wave PAW DFT in our DFT code. rev-vdW-DF2 made the structures and vibrations, from starts that learned potentials proposed, and r²SCAN+rVV10, optB88-vdW and RPBE are single points on those structures. optB88-vdW is close kin to rev-vdW-DF2, so their agreement shows little, and RPBE has no dispersion, so it binds large fragments too weakly. A star marks what is adsorbed. Each fragment is alone in its cell on a clean face, where a film that grows is crowded and rough. Energies are electronic, with no zero-point energy unless they say so. The slab is Rh64, with its lowest 32 atoms held, in a cell of 1.01 nm² by 22.5 Å, with a dipole correction. Its k-mesh is 2×2 shifted for structures and 3×3 shifted for energies, which are extrapolated from a Gaussian smearing of 0.2 eV. Each energy had a search for lower electronic states. rev-vdW-DF2's also tested for a magnet, and the other methods have spin only where it found one. Wavenumbers are with the slab held still, so by the reduced mass the stretch of a bond to one of its atoms is too low, by up to about half where that atom is much the lighter. Reactants and products are each at their lowest found, and apart, from runs that aren't among those timed here. Atoms count as bonded within 1.22 times the sum of their covalent radii plus 0.1 Å, and hollows of different stacking aren't told apart.", "search": "The learned potential PET-MAD began 18 scans and 40 guesses with the bonds half made, and refined the lowest, which it also tried at 24 other places. Another learned potential climbed from 32 copies of the lowest tops. DFT tried 2 of the lowest paths, and a lower one may exist. Moves between sites and conformers are taken to be faster than the step. One calculator jumped between all these structures, which is the likely cause of any warning on its trajectory's energy.", "known_errors": ["Against 15 barriers of small molecules on Ru, Rh, Ir and NiAl, derived from measurements (three are those of functionals that match molecular beams, one of them RPBE), the mean absolute error was 0.41 eV (46% of the mean size) in rev-vdW-DF2, 0.50 (55%) in r²SCAN+rVV10, 0.35 (39%) in optB88-vdW and 0.16 (18%) in RPBE. On average rev-vdW-DF2 put the 7 from the gas 0.56 eV (77%) too low, the 5 splittings on the surface 0.29 eV (31%) too low and the 3 recombinations 0.28 eV (22%) too high. In rev-vdW-DF2, 29 differences between them of over 0.2 eV (0.87 on average) were 58% off, and 86% had the right sign. So rev-vdW-DF2 missed our pass mark (0.2 eV and 25%, with differences under 50% off and 85% right in sign). RPBE met it. Trends between faces are barely tested. No measured case had a halogen, a precursor or a large ligand, or was on Mo or a silicide.", "A random 162 steps were searched again on PET-MAD alone, about three times as hard and from another seed. In rev-vdW-DF2 its top was over 0.1 eV lower (about 14% of a typical barrier) in 24, and that much higher in 11. Only 10 of the lower ones were converged saddles that lead to the products, and those were at most 0.5 eV lower.", "As a test of the program alone, VASP made r²SCAN+rVV10 single points on the same structures for 1099 steps of smaller fragments without spin. Its barriers differed from our DFT code's by a mean 0.004 eV (0.6% of their mean size), and by at most 0.03."], "outcome": "The top is a saddle that was converged on DFT's forces, with a negative curvature along its mode. DFT relaxations from its two sides gave the structures before and after it. Those could stop at 0.05 eV/Å, so either may be a shelf and no true minimum.", "top_above_the_reactants_eV": {"rev-vdW-DF2": 1.17, "r²SCAN+rVV10": 1.19, "optB88-vdW": 1.26, "RPBE": 1.26, "range": "0.09 eV, 7% of their mean size (0.09 eV without RPBE)"}, "reaction_energy_eV": {"rev-vdW-DF2": 0.55, "r²SCAN+rVV10": 0.51, "optB88-vdW": 0.66, "RPBE": 0.67, "range": "0.16 eV, 27% of their mean size (0.15 eV without RPBE)", "signs": "agree"}, "rates": {"about": "By transition-state theory, at kT/h over the highest in free energy of the top and the two sides, with no tunnelling, diffusion or count of equivalent paths. Where two fragments meet, a constant is per site, and is to be multiplied by both coverages. The adsorbate's atoms vibrate harmonically on a rigid slab, with imaginary modes and those under 50 cm⁻¹ raised to that, which understates the entropy of what is loosely bound.", "°C": [200, 300, 400], "forward": {"rev-vdW-DF2_zero_point_change_to_the_top_eV": -0.08, "rev-vdW-DF2_prefactor_over_the_top_at_300_°C_per_s": "4.0e+12", "log10_rate_constant_per_s": {"rev-vdW-DF2": [0.9, 3.0, 4.5], "r²SCAN+rVV10": [0.7, 2.8, 4.3], "optB88-vdW": [-0.1, 2.2, 3.8], "RPBE": [-0.1, 2.2, 3.8], "range": [1.0, 0.8, 0.7], "range_without_RPBE": [1.0, 0.8, 0.7]}}, "backward": {"rev-vdW-DF2_zero_point_change_to_the_top_eV": -0.01, "rev-vdW-DF2_prefactor_over_the_top_at_300_°C_per_s": "8.9e+12", "log10_rate_constant_per_s": {"rev-vdW-DF2": [6.4, 7.6, 8.4], "r²SCAN+rVV10": [5.7, 7.0, 7.9], "optB88-vdW": [6.6, 7.7, 8.5], "RPBE": [6.7, 7.8, 8.6], "range": [1.0, 0.8, 0.7], "range_without_RPBE": [0.9, 0.7, 0.6]}}}, "in_rev-vdW-DF2": {"apart": {"cyclo[C(CHC)CHCHCHCH]*": "C to 3 Rh; C to 1 Rh (×6)", "CHCHCHC(CH)CHC*": "C to 3 Rh (×2); C to 1 Rh (×4); C to 2 Rh"}, "along_the_path": {"before": {"eV_against_the_top_on_the_structures_mesh": -1.03, "parting_C9–C11_Å": 1.44, "bonded": "C to 3 Rh; C to 1 Rh (×6)"}, "top": {"eV_against_the_top_on_the_structures_mesh": 0.0, "parting_C9–C11_Å": 1.99, "bonded": "C to 3 Rh; C to 1 Rh (×4); C to 2 Rh (×2)"}, "after": {"eV_against_the_top_on_the_structures_mesh": -0.59, "parting_C9–C11_Å": 2.71, "bonded": "C to 3 Rh (×2); C to 1 Rh (×4); C to 2 Rh"}}, "at_the_top": {"bonds_to_the_slab_Å": {"C1–Rh(s)": [1.96, 2.0, 2.04], "C2–Rh(s)": [2.23], "C4–Rh(s)": [2.17], "C5–Rh(s)": [2.18], "C7–Rh(s)": [2.17], "C9–Rh(s)": [2.05, 2.31], "C11–Rh(s)": [2.1, 2.19]}, "own_bonds_Å": {"C1–C2": 1.42, "C2–C4": 1.49, "C4–C5": 1.43, "C5–C7": 1.46, "C7–C9": 1.44, "C4–C11": 1.49}, "bader_charge_e": -0.65, "bader_charges_e": {"C1": -0.35, "C2": -0.05, "C4": -0.04, "C5": -0.07, "C7": -0.06, "C9": -0.2, "C11": -0.2}, "work_function_eV": {"clean": 5.43, "with_it": 4.43}, "d_band_centre_of_the_bonded_atoms_when_clean_eV": -1.77, "largest_move_of_a_slab_atom_Å": 0.21, "wavenumbers_cm-1": "476i 147 203 236 338 378 397 447 479 495 516 537 591 617 694 743 775 782 825 858 870 957 1047 1063 1110 1134 1163 1218 1294 1317 1377 2986 3005 3032 3042 3069", "structure_Å": "C1 0.00 0.00 1.31; C2 -1.17 -0.07 2.11; H3 -1.45 0.65 2.89; C4 -1.84 -1.40 2.02; C5 -3.23 -1.69 2.17; H6 -3.95 -0.96 2.56; C7 -3.52 -3.12 2.20; H8 -4.27 -3.50 2.89; C9 -2.40 -3.95 1.84; H10 -2.20 -4.86 2.42; C11 -0.97 -2.57 1.75; H12 -0.22 -2.85 2.50; Rh(s) 0.09 -1.59 0.10; Rh(s) -1.41 0.85 0.10; Rh(s) 1.36 0.82 0.16; Rh(s) -2.76 -1.45 0.06; Rh(s) -4.02 -3.83 0.21; Rh(s) -1.30 -3.84 0.11"}}, "run_times": ["a search for a fragment's poses with the learned potential PET-MAD (76 atoms): 863 s on 16 vCPUs (Intel Xeon).", "a search for a step's saddles with the learned potential PET-MAD (76 atoms): 545 s on 16 vCPUs (AMD EPYC).", "rev-vdW-DF2 search for a saddle and its ends in our DFT code, with the learned potential PET-MAD choosing the steps (76 atoms): 626 s on 16 vCPUs (Intel Xeon).", "rev-vdW-DF2 relaxation of a slab in our DFT code (64 atoms): 27 s on 16 vCPUs (AMD EPYC).", "rev-vdW-DF2 single point on a slab in our DFT code, with a search for lower electronic states, 3 runs (64 to 76 atoms): 21 to 275 s each on 16 vCPUs (AMD EPYC).", "r²SCAN+rVV10 single point on a slab in our DFT code, with a search for lower electronic states, 2 runs (64 to 76 atoms): 103 to 219 s each on 16 vCPUs (AMD EPYC, Intel Xeon).", "optB88-vdW single point on a slab in our DFT code, with a search for lower electronic states, 2 runs (64 to 76 atoms): 43 to 50 s each on 16 vCPUs (AMD EPYC).", "RPBE single point on a slab in our DFT code, with a search for lower electronic states, 2 runs (64 to 76 atoms): 26 to 55 s each on 16 vCPUs (AMD EPYC).", "searches for saddles and their ends with a learned potential, and not DFT (76 atoms): 12 s on one shared H100.", "rev-vdW-DF2 force constants of an adsorbate by finite differences in our DFT code, 2 runs (76 atoms): 948 s each on 16 vCPUs (Intel Xeon)."]}